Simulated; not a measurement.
{"material": "amorphous Al₆₁Mg₂₃Sr₁₆ oxynitride with 47% N", "nominal_atomic_percent": {"Al": 29.66, "Mg": 11.18, "N": 24.15, "O": 27.23, "Sr": 7.78}, "how_its_cells_were_made": "The learned potential PET-MAD-S 1.6 cooled 6 melts of about 101 atoms (starting temperature 3400 to 3700 K) at 75 to 81 K/ps, with its pressure corrected to DFT's, to 45% of their starting temperature, and then to 300 K in a few ps. VASP, in r²SCAN+rVV10 without spin, then relaxed each glass's atoms and volume at 0 K. Springs kept the hot anions from pairing. So fast a quench leaves more disorder than a real glass has, and the composition may really crystallise or unmix.", "cell": "Number 3 of 6. One cell's values scatter about the glass's.", "atoms_in_the_cell": {"Al": 28, "Mg": 12, "N": 24, "O": 26, "Sr": 8}, "structure": {"method": "A learned potential's quench, last relaxed in r²SCAN+rVV10 by our DFT code.", "cubic_cell_side_angstrom": 10.756, "positions_angstrom": {"Al": [[2.02, 0.84, 0.36], [5.3, 9.47, 3.66], [5.46, 5.38, 8.15], [0.37, 7.33, 6.51], [5.38, 3.33, 2.37], [8.19, 9.4, 2.59], [9.73, 7.0, 0.17], [1.02, 9.0, 9.49], [10.54, 4.12, 0.17], [8.74, 6.34, 2.37], [4.3, 5.52, 0.02], [3.29, 8.55, 0.67], [6.07, 4.17, 5.16], [5.77, 7.46, 2.18], [0.2, 4.47, 7.34], [1.47, 2.34, 3.43], [8.99, 5.44, 5.48], [3.75, 0.62, 2.28], [5.86, 1.36, 5.97], [8.32, 2.29, 6.04], [9.98, 0.79, 10.23], [3.87, 10.24, 9.48], [6.74, 1.13, 3.62], [2.62, 3.26, 0.96], [10.23, 8.0, 3.97], [7.24, 0.02, 8.4], [0.31, 8.95, 1.35], [9.24, 8.17, 7.96]], "Mg": [[8.07, 10.21, 5.54], [8.82, 2.42, 2.05], [7.31, 4.85, 0.56], [1.54, 1.69, 8.43], [10.1, 0.57, 3.78], [0.17, 2.35, 5.74], [10.05, 10.57, 7.28], [0.18, 4.61, 3.09], [1.91, 9.1, 3.56], [8.74, 5.65, 8.54], [3.2, 3.51, 5.69], [1.98, 4.32, 9.13]], "N": [[9.75, 6.09, 3.87], [9.49, 3.81, 6.35], [2.31, 2.44, 10.09], [6.4, 9.17, 2.15], [9.35, 5.33, 0.91], [8.27, 0.53, 2.69], [0.58, 10.39, 0.03], [9.33, 8.07, 1.7], [6.9, 2.52, 4.88], [5.24, 1.51, 2.62], [10.59, 4.54, 9.13], [2.3, 1.71, 1.99], [6.86, 4.93, 9.28], [3.63, 10.48, 0.56], [3.8, 5.21, 9.07], [4.19, 4.17, 1.21], [6.98, 1.59, 7.45], [9.47, 0.9, 5.69], [4.53, 7.18, 0.8], [1.05, 8.03, 4.99], [6.09, 10.53, 4.96], [0.28, 8.77, 7.84], [9.33, 6.73, 6.8], [8.09, 9.47, 7.48]], "O": [[10.45, 2.65, 3.25], [1.56, 3.19, 7.11], [2.96, 0.33, 8.28], [5.03, 4.42, 6.65], [5.5, 7.11, 7.73], [0.5, 7.74, 10.6], [8.62, 8.79, 4.28], [8.77, 7.38, 9.5], [4.9, 4.25, 3.87], [1.27, 5.85, 6.98], [2.86, 8.69, 9.6], [3.6, 10.07, 3.51], [7.0, 6.24, 2.01], [1.21, 4.36, 1.27], [1.92, 3.93, 4.12], [5.0, 7.67, 3.83], [10.46, 1.18, 8.57], [0.14, 9.68, 2.99], [7.05, 3.26, 1.63], [2.0, 8.27, 1.82], [5.62, 10.3, 9.17], [7.26, 5.41, 5.25], [1.42, 1.2, 4.74], [8.25, 0.42, 9.88], [9.83, 2.4, 0.31], [4.2, 1.88, 6.2]], "Sr": [[2.98, 10.67, 5.9], [6.46, 7.95, 9.77], [3.22, 5.87, 3.11], [8.46, 2.86, 8.98], [3.13, 7.16, 7.66], [4.61, 2.56, 8.56], [6.42, 0.51, 0.72], [6.77, 7.64, 5.8]]}}, "density": {"method": "The volume that VASP's r²SCAN+rVV10 gave after the learned potential's quench.", "known_error": "It was 4% from the measured density (root mean square) in 45 oxide glasses and dense films.", "g_per_cm3": 3.34}, "thermal_conductivity": {"method": "Calculated by the harmonic theory of Allen and Feldman, in r²SCAN+rVV10 without spin, by our plane-wave PAW DFT code. That relaxed the cell's atoms again at its volume, to 0.003 eV/Å, and found its force constants by perturbation theory, at 500 eV and Γ. They were interpolated to 4×4×4 wavevectors, with the long-ranged forces of the Born charges. A mode's diffusivity sums its couplings to the others by the heat flux, and we gave that sum's delta function a Gaussian's standard deviation of 1.4 meV, which is four spacings of the lower half of the modes. The modes have Bose–Einstein statistics, and the structure is frozen at every temperature. Anharmonicity, the long free paths of sound waves, any electrons' heat and a film's interfaces are left out.", "known_error": "It usually reads low, and it failed its check on films. For about 55 bulk oxide glasses at room temperature, it gave a median 0.8 of the measured value, and 0.65 to 1.1 for eight in ten. About a quarter of those were measured as diffusivities, which we multiplied by our own heat capacities. For 19 oxide and nitride films the median was 0.8 too, but that range was 0.5 to 1.6, and it predicted the changes between one laboratory's films no better than assuming none. In–Zn and In–Ga–Zn oxides read 0.45 to 0.75, and no oxide of Hf or Zr could be checked. Other temperatures are nearly unchecked, and the cold values can be much lower still, as Si₃N₄'s was at 100 K.", "at_300_k_w_per_m_k": 1.07, "along_x_y_and_z_at_300_k_w_per_m_k": [1.09, 1.01, 1.12], "by_temperature_w_per_m_k": {"100 K": 0.444, "150 K": 0.681, "200 K": 0.857, "250 K": 0.982, "300 K": 1.07, "400 K": 1.18, "500 K": 1.25, "600 K": 1.29}}, "dielectric_response": {"method": "Perturbation theory in r²SCAN+rVV10 by our DFT code, on a shifted 2×2×2 mesh, with the ions' part from the harmonic modes at Γ. One soft mode can dominate that part in a cell.", "known_error": "These weren't themselves checked against measurements. In 356 oxide cells both constants were a median 2% above those of a method in VASP, whose static constant erred by about 25% against measured oxides. That one was 1.6 to 1.8 times too high for five of nine films with much La or Zr, and only 0.4 to 0.6 of the four highest measured constants, those of Nb₂O₅, SrTa₂O₆, LaLuO₃ and a bismuth borate.", "electronic_dielectric_constant": 3.64, "static_dielectric_constant": 11.0, "mean_born_charges_e": {"Al": 2.45, "Mg": 1.92, "N": -2.38, "O": -2.08, "Sr": 2.44}}, "run_times": ["r²SCAN+rVV10 relaxation, perturbation theory with a field and Allen–Feldman sums in our DFT code (98 atoms): 533 s on 16 vCPUs (AMD EPYC)."]}